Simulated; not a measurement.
{"formula": "FeGa2VO6", "space_group": "C2/c", "property": "lattice thermal conductivity", "of": {"temperature_K": 300}, "method": {"name": "harmonic phonons by finite displacements in r²SCAN+U", "program": "Our DFT code for the forces and phonopy 4.13 for the interpolation, with our own scripts for the force constants and sums", "known_error": "In our tests of r²SCAN, 11 of 136 crystals with a measured structure had an imaginary mode, and in 7 crystals whose lowest mode was at 20i to 73i cm⁻¹, VASP's lay within 9 cm⁻¹ of it."}, "notes": ["Wavevectors q are in the reciprocal axes of the conventional cell.", "The remaining notes are on the crystal's structure and ground state.", "In our tests on oxides, the gap in r²SCAN with a U missed measured ones by 0.5 eV on average, and was about as often too wide as too narrow.", "r²SCAN+U can choose the wrong magnetic order, or give one to a crystal that really has none."], "caution": "The crystal's structure or ground state is in some doubt; see the notes after the results.", "values": {"conductivity_W_per_m_K": null}, "structure": {"cell": {"a": 9.542, "b": 9.007, "c": 5.172, "beta": 99.07}, "sites": [["Fe", "4e", 0, 0.0876, 0.25], ["Ga", "8f", 0.1884, 0.4087, 0.303], ["V", "4e", 0, 0.7384, 0.25], ["O", "8f", 0.1009, 0.2643, 0.084], ["O", "8f", 0.1164, 0.0982, 0.6418], ["O", "8f", 0.1345, 0.4141, 0.6315]], "relaxed_in": "r²SCAN+U (U = 2.5 eV on Fe and 1 eV on V)", "starting_structure": "a calculated one from the Alexandria database"}, "ground_state": {"method": "r²SCAN+U", "program": "our DFT code", "energy_above_hull_meV_per_atom": 43, "magnetic_order": "antiferromagnetic", "kind_of_order_is_decided_in_this_method": false}, "notes_on_the_results": {"notes": ["No conductivity was calculated, since the Boltzmann equation needs every phonon to be real.", "There are imaginary modes at 3 of the 6 wavevectors that were calculated. The lowest calculated mode is 159i cm⁻¹ at the zone-boundary point q = (1, 0, 0). It has 57% of its kinetic energy on O, 17% on Ga, 13% on Fe and 12% on V. O moves furthest. So the crystal would distort at 0 K, unless zero-point motion prevents it. Heat can make such a structure stable, which harmonic phonons can't show.", "The remaining notes are on the crystal's structure and ground state.", "The magnetic order is undecided, since the lowest states are too close to rank with confidence.", "The gap depends on the order: in r²SCAN+U and on the same k-points, another state, with a net moment of 5.0 μB per formula unit, has a gap that is 0.09 eV narrower."]}, "run_times": {"this_property": ["Our DFT code, r²SCAN+U single point, 142 runs (spin-polarised): from 48 s (40 atoms, 120 k-points) to 11 min (80 atoms, 60 k-points) on 16 vCPUs, summing to 14 h.", "Our DFT code, PBEsol+U single point, 2 runs (40 atoms, 24 k-points, spin-polarised): 44 to 61 s each on 4 vCPUs (Intel Xeon).", "Our DFT code, PBEsol+U single point, 2 runs (40 atoms, spin-polarised): 40 s (96 k-points) and 51 s (128 k-points) on 16 vCPUs (Intel Xeon).", "Our DFT code, PBEsol+U search for the lowest filling of the orbitals (40 atoms, 6 k-points, spin-polarised, light settings): 3.4 min on 4 vCPUs (Intel Xeon).", "Our DFT code, PBEsol+U relaxation (40 atoms, 54 k-points, spin-polarised, 6 steps): 49 s on 16 vCPUs (Intel Xeon).", "Our DFT code, PBEsol+U single point with band energies, 3 runs (40 atoms, 96 k-points, spin-polarised): from 51 s (bands at 11 k-points) to 2.0 min (bands at 123 k-points) on 16 vCPUs (Intel Xeon), summing to 3.8 min.", "Our DFT code, PBEsol+U DFPT permittivity and Born charges with their ground state (40 atoms, 54 k-points, 96-point k-mesh for the field's response in a reduced basis, spin-polarised): 19 min on 32 vCPUs (Intel Xeon).", "phonopy, phonon spectrum and thermal properties from given force constants (20 atoms): 15 s on 4 vCPUs (Intel Xeon).", "phonopy, phonon density of states from given force constants (20 atoms): 5 s on 4 vCPUs (Intel Xeon).", "Together these used 228 vCPU-hours."]}}